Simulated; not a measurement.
{"material": "amorphous Sn₅₄Zn₃₅In₁₁ oxide", "family": "amorphous oxide semiconductors", "design": {"base": "Sn", "second": "Zn", "second_percent": 35, "third": "In", "third_percent": 11, "fourth": null, "fourth_percent": 0}, "nominal_atomic_percent": {"In": 4.24, "O": 61.46, "Sn": 20.81, "Zn": 13.49}, "method": "The learned potential PET-MAD-S 1.6 cooled 6 melts of about 99 atoms (starting temperature 3200 to 3900 K) at 71 to 86 K/ps, with its pressure corrected to DFT's, to 45% of their starting temperature, and then to 300 K in a few ps. r²SCAN+rVV10 then relaxed each glass's atoms and volume at 0 K. Springs kept the hot anions from pairing. So fast a quench leaves more disorder than a real glass has, and the composition may really crystallise or unmix. VASP then calculated the cells in r²SCAN+rVV10 at one k-point, without spin. A cell counts as relaxed if no force is over 0.15 eV/Å. A learned potential proposes how the ions follow a strain or a field, and directions in which it slides are pinned. That can leave one cell's modulus a fifth too high. The moduli are Voigt's averages, an upper bound. Neighbours are counted within 1.32 times the cation's usual distance to its three nearest anions, and their means are over the cations. The mean bond length averages each kind of bond's median. The formation energy is from the elements' crystals and molecules, whose runs had their own cutoff and k-meshes, with no correction. The electrons' responses are plain r²SCAN's. ε∞ is from our DFT code, by perturbation theory on a 3×3×3 mesh, with the cells as VASP had relaxed them. The ions' part of κ is VASP's, with Born charges from a finite field at one k-point. The spectrum is VASP's, of independent electrons on a 3×3×3 mesh, with the empty bands raised by HSE06's shift. Tauc's line is fitted where α is 30,000 to 200,000 per cm, and no gap is given where it ends well below the cells' lowest transitions. The index is at 633 nm, from our DFT code's ε∞, with that spectrum's dispersion.", "check_against_measurements": {"summary": "Against measurements on dense films and bulk glasses of oxides and oxynitrides, this method's mean error, and its root-mean-square error in a change, were: density 1% low and 5% (45 cases); Young's modulus 18% low and 21% (29 cases); index 1% high and 3% (34 cases); dielectric constant κ 3% low and 37% (76 cases); Tauc gap 13% low and 23% (31 cases, and 1 with no value). Over amorphous materials of all sorts, they were 1% high and 2% for 50 bond lengths, and 1% high and 13% for 53 coordination numbers. No formation energy or thermal conductivity was compared. Those cases had ε∞ from VASP's finite field at one k-point, so the index and κ with our DFT code's ε∞ haven't been compared with measurements.", "properties": {"density": {"bar": "met", "least_change_taken_as_resolved": "12%"}, "Young's modulus": {"bar": "missed, with an error in a change of 21% (23% among films), against a bar of 11% and 64% for predicting no change", "least_change_taken_as_resolved": "26%"}, "refractive index": {"bar": "missed, with an error in a change of 4.1% among films, against a bar of 3.5% and 19% for predicting no change", "least_change_taken_as_resolved": "7%"}, "dielectric constant κ": {"bar": "missed, with an error in a change of 37% (45% among films), against a bar of 15% and 90% for predicting no change", "least_change_taken_as_resolved": "57%"}, "mean bond length": {"bar": "missed, with an error in a change of 2.7% among films, against a bar of 2% and 22% for predicting no change", "least_change_taken_as_resolved": "4%"}, "mean coordination number": {"bar": "missed, with an error in a change of 13% (15% among films), against a bar of 10% and 69% for predicting no change", "least_change_taken_as_resolved": "17%"}}}, "density_g_per_cm3": {"mean": 6.459, "standard_error": 0.02, "cells": 6}, "youngs_modulus_gpa": {"mean": 120.041, "standard_error": 2.56, "cells": 6}, "refractive_index": {"mean": 2.139, "standard_error": 0.006, "cells": 4}, "static_dielectric_constant": {"mean": 14.839, "standard_error": 0.166, "cells": 4}, "mean_coordination": {"mean": 5.408, "standard_error": 0.031, "cells": 6}, "mean_bond_length_angstrom": {"mean": 2.063, "standard_error": 0.001, "cells": 6}, "formation_energy_ev_per_atom": {"mean": -1.722, "standard_error": 0.003, "cells": 6}, "reuss_lower_bound_on_youngs_modulus_gpa": 110.723, "neighbours": {"In": {"O": {"number": 5.917, "median_distance_angstrom": 2.183}}, "O": {"In": {"number": 0.39, "median_distance_angstrom": 2.183}, "Sn": {"number": 1.97, "median_distance_angstrom": 2.062}, "Zn": {"number": 1.027, "median_distance_angstrom": 2.018}}, "Sn": {"O": {"number": 5.782, "median_distance_angstrom": 2.062}}, "Zn": {"O": {"number": 4.675, "median_distance_angstrom": 2.018}}}, "notes_on_the_results": {"remarks": ["HSE06's highest filled and lowest empty levels at Γ, which may be a defect's, lie 2.39, 2.08, 2.33, 2.41 eV apart in the cells. It puts the six levels on each side of the gap 1.19 eV further apart, on average, than r²SCAN does.", "No Tauc gap is given, since the fitted line ends below the cells' lowest transitions.", "The cells' own indices are 2.152, 2.144, 2.127, 2.132, and those cells' mean density is 6.447 g/cm³."]}, "run_times": ["r²SCAN response to a field in our DFT code, 4 runs (99 to 101 atoms): 28 to 36 s each on one H100."]}